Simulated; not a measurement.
{"material": "amorphous C₉₀Si₁₀ at 3.235 g/cm³", "family": "covalent amorphous films", "design": {"base": "C", "second": "Si", "second_percent": 10, "third": null, "third_percent": 0, "fourth": null, "fourth_percent": 0, "packing": 102}, "nominal_atomic_percent": {"C": 90.0, "Si": 10.0}, "method": "One cell of this glass, which learned potentials quenched from the melt and DFT then relaxed. One cell's values scatter about the glass's. Springs hindered gas molecules from forming while it was hot, and where there is Si they also hinder any O from bonding to C or H. The density is an input. So fast a quench leaves far more dangling bonds than a real film has, and the composition may really crystallise or unmix. VASP then calculated the cells in r²SCAN+rVV10 at one k-point, without spin. A learned potential proposes how the ions follow a strain or a field, and directions in which it slides are pinned. That can leave one cell's modulus a fifth too high. The moduli are Voigt's averages, an upper bound. Neighbours are counted within 0.4 Å of the sum of their covalent radii but not across four-membered rings, and their means are over the atoms other than hydrogen. The mean bond length averages each kind of bond's median, and leaves out bonds to hydrogen. The formation energy is from the elements' crystals and molecules, with no correction. The electrons' responses are plain r²SCAN's. The spectrum is of independent electrons on a finer mesh, with the empty bands raised by HSE06's shift. The index is at 633 nm, from ε∞ in a finite field, with that spectrum's dispersion.", "check_against_measurements": {"summary": "Against measurements on deposited films, at their measured densities, this method's mean error, and its root-mean-square error in a change, were: Young's modulus 15% high and 31% (9 cases, and 4 with no value); index 31% high and 76% (10 cases, and 7 with no value); dielectric constant κ 4% low and 23% (13 cases, and 1 with no value). Over amorphous materials of all sorts, they were 1% high and 2% for 50 bond lengths, and 1% high and 13% for 53 coordination numbers. The index did no better than predicting no change. No formation energy or thermal conductivity was compared.", "properties": {"Young's modulus": {"bar": "missed, with an error in a change of 31%, against a bar of 22% and 143% for predicting no change", "least_change_taken_as_resolved": "37%"}, "dielectric constant κ": {"bar": "missed, with an error in a change of 23%, against a bar of 15% and 40% for predicting no change", "least_change_taken_as_resolved": "27%"}, "mean bond length": {"bar": "missed, with an error in a change of 2.7% among films, against a bar of 2% and 22% for predicting no change", "least_change_taken_as_resolved": "4%"}, "mean coordination number": {"bar": "missed, with an error in a change of 13% (15% among films), against a bar of 10% and 69% for predicting no change", "least_change_taken_as_resolved": "17%"}}, "failed": {"refractive index": "an error in a change of 76%, against a bar of 3.5% and 18% for predicting no change"}}, "atoms_in_the_cell": {"C": 90, "Si": 10}, "density_g_per_cm3": 3.235, "youngs_modulus_gpa": 668.903, "mean_coordination": 3.9, "mean_bond_length_angstrom": 1.628, "formation_energy_ev_per_atom": 0.524, "pressure_gpa": 5.073, "bulk_modulus_gpa": 316.765, "shear_modulus_gpa": 291.32, "hse06_gap_between_levels_at_gamma_ev": 0.523, "failures": ["It gave no response to a field. Its gap in r²SCAN is under 0.25 eV, which is too narrow for a finite field."], "structure_from_the_learned_potential": {"cubic_cell_side_angstrom": 8.875, "positions_angstrom": {"C": [[6.89, 5.649, 5.818], [4.55, 5.118, 6.689], [7.236, 1.426, 4.341], [8.309, 6.417, 5.642], [4.309, 8.305, 2.343], [0.315, 4.063, 1.675], [2.639, 4.002, 4.965], [5.541, 7.025, 4.156], [2.503, 0.284, 5.561], [2.729, 2.582, 2.644], [3.924, 1.842, 3.322], [6.296, 0.428, 4.59], [3.075, 5.09, 1.244], [1.071, 4.321, 5.327], [2.073, 0.318, 2.54], [2.071, 6.236, 1.348], [1.944, 6.726, 5.21], [8.613, 1.051, 3.865], [8.036, 7.392, 4.411], [6.291, 6.279, 8.2], [8.698, 8.591, 0.548], [3.599, 5.323, 7.822], [5.086, 3.863, 0.212], [5.039, 4.565, 4.433], [8.777, 6.962, 6.999], [0.809, 8.035, 6.671], [8.169, 3.089, 2.242], [0.711, 5.793, 3.435], [3.548, 0.312, 3.258], [5.453, 3.204, 4.977], [3.248, 6.396, 5.039], [4.32, 5.164, 0.254], [1.405, 8.138, 5.33], [3.065, 6.716, 8.09], [7.139, 5.153, 3.376], [2.836, 0.195, 7.105], [0.405, 3.551, 4.164], [4.911, 0.841, 5.17], [2.391, 0.211, 0.996], [4.542, 2.641, 0.852], [5.195, 6.441, 0.344], [0.815, 5.779, 5.002], [1.059, 4.366, 3.025], [1.225, 8.068, 2.944], [4.876, 4.52, 2.909], [0.915, 1.995, 4.222], [2.674, 4.112, 7.893], [0.752, 6.001, 8.083], [2.487, 3.845, 0.511], [8.651, 1.237, 0.829], [1.508, 8.668, 7.611], [0.478, 3.901, 6.666], [7.028, 2.909, 1.325], [0.03, 1.703, 2.311], [8.148, 6.312, 3.283], [4.32, 7.409, 5.048], [1.169, 4.509, 7.819], [1.788, 6.816, 8.858], [3.212, 1.473, 7.867], [3.009, 2.664, 5.587], [5.138, 7.305, 2.713], [6.165, 5.566, 4.49], [2.523, 3.998, 3.323], [3.55, 4.716, 2.565], [3.775, 7.803, 7.408], [5.874, 6.562, 1.692], [3.781, 8.807, 4.738], [7.362, 1.888, 0.36], [1.506, 1.706, 2.843], [7.127, 5.011, 8.609], [3.793, 5.032, 5.267], [6.118, 5.108, 2.156], [5.694, 6.192, 6.78], [1.336, 8.267, 0.146], [1.024, 3.575, 0.408], [6.655, 7.979, 4.43], [4.324, 2.181, 4.791], [3.34, 2.827, 7.113], [0.33, 8.401, 4.128], [6.405, 4.207, 0.829], [7.77, 3.686, 3.648], [1.494, 6.764, 2.563], [4.144, 7.476, 8.853], [2.364, 1.561, 0.301], [3.868, 8.551, 0.948], [0.936, 2.062, 0.015], [4.907, 7.486, 6.455], [1.83, 1.675, 5.444], [3.074, 2.64, 1.112], [6.734, 2.758, 4.253]], "Si": [[7.461, 7.888, 7.996], [7.154, 1.94, 7.39], [7.522, 4.239, 6.953], [7.783, 7.295, 1.693], [5.812, 0.248, 6.807], [4.852, 1.039, 8.821], [5.43, 2.535, 2.439], [8.598, 5.545, 0.646], [0.573, 2.016, 6.96], [5.18, 3.395, 7.029]]}}, "structure_relaxed_by_dft": {"cubic_cell_side_angstrom": 8.875, "positions_angstrom": {"C": [[6.882, 5.671, 5.816], [4.541, 5.134, 6.673], [7.26, 1.44, 4.398], [8.296, 6.433, 5.641], [4.274, 8.281, 2.343], [0.316, 4.071, 1.671], [2.642, 4.008, 4.962], [5.534, 7.029, 4.143], [2.504, 0.288, 5.56], [2.731, 2.577, 2.638], [3.91, 1.833, 3.321], [6.282, 0.434, 4.613], [3.088, 5.08, 1.239], [1.079, 4.328, 5.324], [2.078, 0.323, 2.545], [2.131, 6.248, 1.351], [1.946, 6.73, 5.2], [8.622, 1.055, 3.872], [8.039, 7.393, 4.411], [6.29, 6.277, 8.193], [8.688, 8.586, 0.56], [3.593, 5.323, 7.815], [5.105, 3.851, 0.186], [5.046, 4.57, 4.424], [8.772, 6.972, 7.006], [0.803, 8.033, 6.673], [8.177, 3.098, 2.253], [0.71, 5.799, 3.425], [3.538, 0.306, 3.26], [5.454, 3.202, 4.981], [3.249, 6.401, 5.033], [4.325, 5.16, 0.238], [1.408, 8.144, 5.324], [3.066, 6.719, 8.078], [7.141, 5.159, 3.38], [2.84, 0.192, 7.1], [0.42, 3.554, 4.164], [4.91, 0.841, 5.162], [2.383, 0.206, 1.001], [4.535, 2.623, 0.832], [5.195, 6.443, 0.332], [0.811, 5.782, 4.997], [1.063, 4.367, 3.017], [1.229, 8.073, 2.942], [4.895, 4.513, 2.902], [0.922, 2.003, 4.23], [2.671, 4.108, 7.885], [0.747, 5.984, 8.113], [2.484, 3.836, 0.507], [8.649, 1.23, 0.854], [1.499, 8.678, 7.612], [0.486, 3.899, 6.656], [7.026, 2.918, 1.34], [0.028, 1.708, 2.325], [8.14, 6.321, 3.28], [4.323, 7.413, 5.043], [1.156, 4.492, 7.833], [1.792, 6.809, 8.843], [3.232, 1.464, 7.867], [3.016, 2.667, 5.585], [5.12, 7.29, 2.706], [6.162, 5.58, 4.484], [2.53, 3.988, 3.321], [3.563, 4.678, 2.551], [3.773, 7.803, 7.394], [5.874, 6.57, 1.684], [3.78, 8.808, 4.737], [7.341, 1.86, 0.401], [1.503, 1.712, 2.853], [7.114, 5.008, 8.586], [3.799, 5.035, 5.256], [6.126, 5.108, 2.15], [5.686, 6.198, 6.77], [1.332, 8.263, 0.15], [1.017, 3.575, 0.389], [6.645, 7.996, 4.408], [4.319, 2.179, 4.785], [3.337, 2.826, 7.11], [0.328, 8.414, 4.124], [6.409, 4.205, 0.832], [7.783, 3.695, 3.666], [1.511, 6.765, 2.566], [4.147, 7.48, 8.841], [2.365, 1.55, 0.311], [3.857, 8.549, 0.955], [0.933, 2.053, 0.027], [4.914, 7.495, 6.446], [1.836, 1.681, 5.451], [3.072, 2.626, 1.108], [6.779, 2.762, 4.322]], "Si": [[7.439, 7.889, 8.023], [7.207, 1.931, 7.402], [7.528, 4.228, 6.928], [7.75, 7.286, 1.686], [5.781, 0.265, 6.831], [4.883, 1.006, 8.864], [5.373, 2.58, 2.419], [8.561, 5.531, 0.647], [0.606, 2.014, 6.958], [5.175, 3.418, 7.031]]}}, "run_times": ["melt and quenches on learned NEPs in LAMMPS, and an anneal on PET-MAD-S 1.6, 6 runs (100 atoms): 3,224 to 4,049 s each on 4 vCPUs (AMD EPYC, Intel Xeon).", "r²SCAN+rVV10 relaxation in VASP, 5 runs (100 atoms): 228 to 372 s each on 16 vCPUs (AMD EPYC, Intel Xeon).", "r²SCAN response to a field in VASP, with no result: 31 s on 16 vCPUs (AMD EPYC).", "r²SCAN+rVV10 elastic constants in VASP, 5 runs (100 atoms): 428 to 635 s each on 16 vCPUs (AMD EPYC, Intel Xeon).", "HSE06 levels in VASP, 3 runs (100 atoms): 41 to 75 s each on 16 vCPUs (AMD EPYC, Intel Xeon).", "r²SCAN optical spectrum in VASP, 3 runs (100 atoms): 225 to 253 s each on 16 vCPUs (AMD EPYC).", "r²SCAN response to a field in VASP, 2 runs (100 atoms): 766 to 871 s each on 16 vCPUs (AMD EPYC, Intel Xeon).", "r²SCAN+rVV10 force constants in VASP, with no result: 447 s on 16 vCPUs (AMD EPYC).", "r²SCAN+rVV10 force constants in VASP (100 atoms): 475 s on 16 vCPUs (AMD EPYC)."]}